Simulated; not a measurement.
{"formula": "CON6", "space_group": "Pnma", "property": "refractive index and optical absorption", "method": {"name": "r²SCAN+rVV10 by independent particles, moved to HSE06's gap, without excitons, local fields, phonons or spin–orbit coupling", "program": "dft", "known_error": "In our tests on three crystals of molecules or rare-gas atoms the refractive index was 6 to 9% too high, partly because their relaxed cells are denser than the measured ones."}, "notes": ["Local fields, which are strong in a molecule or a molecular ion, would lower the index most along its bonds, and can halve the birefringence, though they hardly changed a carbonate's.", "The onsets rest on HSE06's gap, which is too narrow in such crystals, and leave out excitons, which lower a real edge and so take back much of that error, or reverse it. In our two tests, that gap lay 0.3 and 0.4 eV above the measured edge of absorption.", "The remaining notes are on the crystal's structure and ground state.", "In a crystal of molecules, the gap in r²SCAN+rVV10 was typically 35 to 45% narrower than by G₀W₀ in our tests."], "values": {"refractive_index_at_long_wavelengths": 1.83, "electronic_permittivity": 3.35, "refractive_index_at_589_nm": 1.88, "refractive_index_at_589_nm_by_polarisation": {"along a": 1.97, "along b": 1.41, "along c": 2.18}, "birefringence_at_long_wavelengths": 0.696, "birefringence_at_589_nm": 0.77, "abbe_number": 21, "onset_of_direct_absorption_at_1_per_μm_eV": 4.99, "onset_above_band_gap_eV": 0.05, "onset_of_direct_absorption_at_10_per_μm_eV": 5.04, "direct_absorption_at_589_nm_per_μm": 0, "efficiency_of_an_ideal_solar_cell_0.5_μm_thick_by_direct_absorption_percent": 0.0}, "structure": {"cell": {"a": 5.364, "b": 5.525, "c": 13.82}, "sites": [["C", "4c", 0.2224, 0.25, 0.0061], ["O", "4c", 0.04, 0.25, 0.0577], ["N", "4c", 0.0136, 0.25, 0.8675], ["N", "4c", 0.0022, 0.25, 0.3752], ["N", "4c", 0.0575, 0.25, 0.2969], ["N", "4c", 0.2243, 0.25, 0.9044], ["N", "4c", 0.3342, 0.25, 0.6742], ["N", "4c", 0.4716, 0.25, 0.0359]], "relaxed_in": "r²SCAN+rVV10", "starting_structure": "a measured one from the Crystallography Open Database"}, "ground_state": {"method": "r²SCAN+rVV10", "program": "dft", "energy_above_hull_meV_per_atom": 607, "magnetic_order": "none"}, "notes_on_the_results": {"notes": ["Every transition is moved up by 0.93 eV, which makes the least direct gap 4.95 eV, as in HSE06. That is also its band gap, to within 0.02 eV.", "The transition across r²SCAN+rVV10's least direct gap, at Γ, is forbidden or nearly so: its Kane energy 2|p|²/m is under 0.01 eV. The first transition at that point whose mean Kane energy is 1 eV or more lies 0.07 eV higher. But absorption is strong just above that gap, so the transition across the least direct gap doesn't describe the edge.", "The polarisations' onsets lie close together: their spread, from where one reaches 1 per μm to where all do, is 0.08 eV.", "Up to 12 eV, the mean ε₂, smoothed by 0.1 eV, has 5 peaks, of which the lowest in energy and the most prominent are 14 at 5.7 eV, 2.5 at 7.1 eV, 6.2 at 7.8 eV and 2.7 at 9.5 eV.", "The remaining notes are on the crystal's structure and ground state.", "Its volume ends 6% smaller than in the measured structure from which it began. The calculation leaves out thermal and zero-point expansion."]}, "run_times": {"this_property": ["HSE06 single point with band energies (32 atoms, 18 k-points, bands at 7 k-points): 35 s on 16 vCPUs (AMD EPYC).", "r²SCAN+rVV10 single point with independent-particle optics (32 atoms, 48 k-points, 24-point k-mesh for the optics, 171 bands, k·p interpolation between the k-points): 48 s on 16 vCPUs (Intel Xeon).", "r²SCAN+rVV10 single point with independent-particle optics (32 atoms, 48 k-points, 1 k-point for the optics, 54 empty bands): 30 s on 16 vCPUs (Intel Xeon).", "Together these used 30 vCPU-minutes."]}}